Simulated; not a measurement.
{"formula": "C8H7NO3S", "space_group": "P2_1/m", "property": "orbital make-up of the electronic states", "method": {"name": "r²SCAN+rVV10, with Löwdin's projections of the states", "program": "our DFT code", "known_error": "In our tests on 61 crystals, our DFT code and VASP agreed within 0.05 eV on a centre and 1 point on a share nine times in ten, but another choice of orbitals often changes a share by 10 to 60% of itself, and typically moves a centre by 0.1 eV, or by 0.3 for an early metal's d and 0.7 for a metal's p."}, "notes": ["Our DFT code projects the states on free atoms' orbitals, made orthogonal by Löwdin's method, and our own script averages over energy, so counts and shares are approximate.", "A shell's centre is the mean energy of the middle 80% of its filled states, over all its element's atoms, and its marks are the means around their 10% and 90% points. Its count includes its share of the bonds, so a formally empty shell has one too.", "Energies are from the valence-band top, and states are counted down to −12 eV. A shell may have gaps between its marks, so its centre is a mean and needn't be a level. Weight in a distant band can pull a mark far out, and the centre too.", "The shares of the highest filled and the lowest empty state are means over any states that are degenerate with them. Those within 0.3 eV can differ, since a flatter band nearby can outweigh that state.", "The rest of the states lies in shells that aren't named, such as most elements' outer s, or in no orbital, as between the atoms.", "The remaining notes are on the crystal's structure and ground state.", "In a crystal of molecules, the gap in r²SCAN+rVV10 was typically 35 to 45% narrower than by G₀W₀ in our tests."], "caution": "Some of these results are doubtful; see the notes after them.", "values": {"filled_shells": {"C 2p": {"electrons_per_atom": 2.8, "centre_eV": -4.34, "lower_mark_eV": -8.9, "upper_mark_eV": -0.6}, "H 1s": {"electrons_per_atom": 0.7, "centre_eV": -4.88, "lower_mark_eV": -9.0, "upper_mark_eV": -2.3}, "O 2p": {"electrons_per_atom": 4.7, "centre_eV": -2.97, "lower_mark_eV": -6.3, "upper_mark_eV": -0.4}, "N 2p": {"electrons_per_atom": 3.5, "centre_eV": -4.58, "lower_mark_eV": -10.7, "upper_mark_eV": -0.2}, "S 3p": {"electrons_per_atom": 1.7, "centre_eV": -7.06, "lower_mark_eV": -10.6, "upper_mark_eV": -4.0}}, "shares_within_0.3_eV_of_the_valence_band_top_percent": {"C 2p": 44, "N 2p": 28, "O 2p": 23, "H 1s": 4, "the rest": 1}, "shares_within_0.3_eV_of_the_conduction_band_bottom_percent": {"C 2p": 75, "O 2p": 16, "N 2p": 3, "S 3p": 3, "the rest": 4}, "shares_of_the_highest_filled_state_percent": {"C 2p": 43, "O 2p": 27, "N 2p": 26, "H 1s": 3, "the rest": 1}, "shares_of_the_lowest_empty_state_percent": {"C 2p": 76, "O 2p": 16, "S 3p": 3, "N 2p": 2, "the rest": 4}}, "structure": {"cell": {"a": 7.299, "b": 6.563, "c": 8.666, "beta": 103.14}, "sites": [["C", "2e", 0.0682, 0.25, 0.0297], ["C", "2e", 0.0652, 0.25, 0.1891], ["C", "2e", 0.2392, 0.25, 0.984], ["C", "2e", 0.2369, 0.25, 0.2996], ["C", "2e", 0.4108, 0.25, 0.0912], ["C", "2e", 0.4061, 0.25, 0.2512], ["C", "2e", 0.8399, 0.25, 0.5989], ["C", "2e", 0.9028, 0.25, 0.8947], ["H", "2e", 0.2398, 0.25, 0.4253], ["H", "2e", 0.5425, 0.25, 0.0536], ["H", "2e", 0.538, 0.25, 0.3384], ["H", "2e", 0.6971, 0.25, 0.6176], ["H", "2e", 0.932, 0.25, 0.2244], ["H", "4f", 0.139, 0.614, 0.4673], ["O", "2e", 0.738, 0.25, 0.9001], ["O", "4f", 0.2549, 0.0632, 0.7135], ["N", "2e", 0.9644, 0.25, 0.755], ["S", "2e", 0.1985, 0.25, 0.7765]], "relaxed_in": "r²SCAN+rVV10", "starting_structure": "a measured one from the Crystallography Open Database"}, "ground_state": {"method": "r²SCAN+rVV10", "program": "our DFT code", "energy_above_hull_meV_per_atom": 262, "magnetic_order": "none"}, "notes_on_the_results": {"notes": ["What a shell has below the lowest energy that is counted, as in the 2s bands of N, O and F, is left out, so its count can be short. That limit may run through a band here, so the marks and centres of N 2p and S 3p may depend on it.", "The remaining notes are on the crystal's structure and ground state.", "Its volume ends 6% smaller than in the measured structure from which it began. The calculation leaves out thermal and zero-point expansion."]}, "run_times": {"this_property": ["Our DFT code, r²SCAN+rVV10 single point with density of states (40 atoms, 48 k-points, 504-point k-mesh for the density of states): 64 s on 16 vCPUs (Intel Xeon)."]}}